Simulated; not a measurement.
{"formula": "K2YCrSe4", "space_group": "P2/m", "property": "orbital make-up of the electronic states", "method": {"name": "r²SCAN+rVV10, with Löwdin's projections of the states", "program": "our DFT code", "known_error": "In our tests on 61 crystals, our DFT code and VASP agreed within 0.05 eV on a centre and 1 point on a share nine times in ten, but another choice of orbitals often changes a share by 10 to 60% of itself, and typically moves a centre by 0.1 eV, or by 0.3 for an early metal's d and 0.7 for a metal's p."}, "notes": ["Our DFT code projects the states on free atoms' orbitals, made orthogonal by Löwdin's method, and our own script averages over energy, so counts and shares are approximate.", "A shell's centre is the mean energy of the middle 80% of its filled states, over all its element's atoms, and its marks are the means around their 10% and 90% points. Its count includes its share of the bonds, so a formally empty shell has one too.", "Energies are from the valence-band top, and states are counted down to −17 eV. A shell may have gaps between its marks, so its centre is a mean and needn't be a level. Weight in a distant band can pull a mark far out, and the centre too.", "The shares of the highest filled and the lowest empty state are means over any states that are degenerate with them. Those within 0.3 eV can differ, since a flatter band nearby can outweigh that state.", "The rest of the states lies in shells that aren't named, such as most elements' outer s, or in no orbital, as between the atoms. Most metals' empty p shells aren't projected on, so their neighbours' counts and shares take in part of that weight.", "The d shell of Y is wide enough to take in part of the neighbours' states, so its weight in the filled states can be too high.", "These states are calculated without spin–orbit coupling, which would split Se 4p.", "The remaining notes are on the crystal's structure and ground state.", "Without a U, the gap in r²SCAN+rVV10 of a compound with moments on an open d shell can be several times too narrow.", "r²SCAN+rVV10 can choose the wrong magnetic order, or give one to a crystal that really has none."], "structure": {"cell": {"a": 6.91, "b": 4.006, "c": 7.867, "beta": 107.27}, "sites": [["K", "1a", 0, 0, 0], ["K", "1e", 0.5, 0.5, 0], ["Y", "1f", 0, 0.5, 0.5], ["Cr", "1g", 0.5, 0, 0.5], ["Se", "2m", 0.256, 0, 0.7021], ["Se", "2n", 0.2922, 0.5, 0.3107]], "relaxed_in": "r²SCAN+rVV10", "starting_structure": "a calculated one from the Alexandria database"}, "values": {"filled_shells": {"K 3p": {"electrons_per_atom": 6.0, "centre_eV": -13.69, "lower_mark_eV": -14.1, "upper_mark_eV": -13.1}, "Y 4d": {"electrons_per_atom": 1.8, "centre_eV": null, "lower_mark_eV": null, "upper_mark_eV": -1.1}, "Cr 3d": {"electrons_per_atom": 4.6, "centre_eV": -1.93, "lower_mark_eV": -3.5, "upper_mark_eV": -0.8}, "Se 4p": {"electrons_per_atom": 4.9, "centre_eV": -1.98, "lower_mark_eV": -3.4, "upper_mark_eV": -0.7}}, "shares_within_0.3_eV_of_the_valence_band_top_percent": {"Se 4p": 92, "Cr 3d": 5, "Y 4d": 1, "the rest": 2}, "shares_within_0.3_eV_of_the_conduction_band_bottom_percent": {"Cr 3d": 52, "Se 4p": 33, "Y 4d": 5, "the rest": 11}, "shares_of_the_highest_filled_state_percent": {"Se 4p": 98, "the rest": 2}, "shares_of_the_lowest_empty_state_percent": {"Cr 3d": 55, "Se 4p": 27, "Y 4d": 4, "the rest": 14}}, "ground_state": {"method": "r²SCAN+rVV10", "program": "our DFT code", "energy_above_hull_meV_per_atom": 60, "magnetic_order": "antiferromagnetic"}, "notes_on_the_results": {"notes": ["Part of Y 4d lies far down, among the s bands, which pull its lower mark down to −11.5 eV, and can pull its centre too, which comes out at −3.12 eV, so neither is given as a value.", "The highest energy at which K 3p holds most of the states is −13.22 eV, and the next band begins 0.25 eV above that."]}, "run_times": {"this_property": ["Our DFT code, r²SCAN+rVV10 single point with density of states (16 atoms, 54 k-points, 490-point k-mesh for the density of states, spin-polarised): 97 s on 16 vCPUs (Intel Xeon)."]}}